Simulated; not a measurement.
{"formula": "SiBiP", "space_group": "P3m1", "property": "plasma frequency and Fermi velocity", "method": {"name": "r²SCAN+rVV10", "program": "The DFT code and BoltzTraP2 26.3.1", "known_error": "In our tests on 28 metals, its plasma frequencies missed the measured ones by 13% in the median and were mostly too high, most of all in the magnets Fe and FeSn, at 1.7 and 2.6 times the measured."}, "notes": ["BoltzTraP2 interpolated the bands from 4375 irreducible k-points. The sums over the Fermi surface are at 300 K, without spin–orbit coupling. The plasma frequency is Drude's, unscreened. All electrons are taken to have one mean free path λ, which isn't calculated. Correlations that make electrons heavier are left out."], "values": {"plasma_frequency_eV": 5.53, "rms_fermi_velocity_1e5_m_per_s": 14.0, "resistivity_times_mean_free_path_1e-16_ohm_m2": 22.6, "lowest_plasma_frequency_eV": 0.38, "highest_plasma_frequency_eV": 6.76, "resistivity_times_mean_free_path_along_best_axis_1e-16_ohm_m2": 15.1, "resistivity_times_mean_free_path_along_worst_axis_1e-16_ohm_m2": null}, "structure": {"cell": {"a": 3.464, "c": 7.146}, "sites": [["Si", "1a", 0, 0, 0], ["Bi", "1a", 0, 0, 0.38], ["P", "1b", "1/3", "2/3", 0.855]], "relaxed_in": "r²SCAN+rVV10", "starting_structure": "a calculated one from the Alexandria database"}, "ground_state": {"method": "r²SCAN+rVV10", "program": "dft", "energy_above_hull_meV_per_atom": 46, "magnetic_order": "none"}, "notes_on_the_results": {"notes": ["The plasma frequency is 6.76 eV in the ab plane and 0.38 along c, with a root mean square of 5.53. On their own k-mesh, these sums have 0.15 states per eV and atom at the Fermi level.", "The resistivity times λ is 15.1 × 10⁻¹⁶ Ω m² in the ab plane and 4600 along c, with a harmonic mean of 22.6. A product of over 999 isn't given as a value, since it is only rough, and the k-mesh's noise can make it far too low.", "The remaining notes are on the crystal's structure and ground state.", "The crystal's relaxation began in space group P1 with 3 atoms in the primitive cell, and ended within 0.03 Å of the higher symmetry of space group P3m1."]}, "run_times": {"this_property": ["r²SCAN+rVV10 single point with band energies, 5 runs (3 atoms, 605 k-points): from 10 s (bands at 320 k-points) to 24 s (bands at 4,375 k-points) on 16 vCPUs (AMD EPYC), summing to 72 s.", "BoltzTraP2, band interpolation and Boltzmann transport, 2 runs (3 atoms, 2 bands): 7 s (508 irreducible k-points) and 14 s (1,521 irreducible k-points) on 4 vCPUs (AMD EPYC).", "BoltzTraP2, band interpolation and Boltzmann transport (3 atoms, 2 bands, 4,375 irreducible k-points): 38 s on 32 vCPUs (Intel Xeon).", "Together these used 41 vCPU-minutes."]}}